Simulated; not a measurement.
{"formula": "Ca4Ag3Zn", "space_group": "Pmm2", "property": "optical response and colour of a metal", "method": {"name": "r²SCAN", "program": "dft", "known_error": "In our tests on 21 metals, its reflectance near 633 nm missed the measured one by 4 percentage points in the median, but by 19 to 28 in copper, TiN and AuAl₂, and in an earlier test by 38 in VN."}, "notes": ["The spectrum is that of independent particles, without local fields or spin–orbit coupling. The free electrons' damping isn't calculated, but taken as 0.1 eV. The transitions between bands are smeared by 0.1 eV, and their lifetimes, which would smooth peaks and dips, are left out.", "A reflectance is a flat surface's at normal incidence, and the colour is that of its mirror reflection in daylight. They and ε are means over polarisations. The film is free-standing and has that mean ε, and the sunlight is AM1.5G. The sphere is far smaller than the wavelength, and a value for a range is a mean over photon energy.", "r²SCAN puts the filled d bands of Ag too high, so any transitions from them begin too low, in a true metal by some tenths of an eV.", "The lowest plasmon is taken as the first energy at which ε₁ rises through zero with an ε₂ under 2, or under 5 if that zero is sharp. The strongest peak of energy loss can lie far higher. Over 8 eV ε₁ often grazes zero, so the plasmon can be many eV wide, and another zero could have counted. Its energy hasn't been tested against measurement."], "values": {"unscreened_plasma_energy_of_free_electrons_eV": 4.25, "least_unscreened_plasma_energy_over_polarisations_eV": 3.77, "polarisation_of_plasmon_and_onset": "along b", "lowest_plasmon_eV": 10.05, "interband_onset_eV": null, "reflectance_percent": {"450 nm": 67, "550 nm": 71, "633 nm": 69, "650 nm": 68}, "permittivity_at_633_nm": {"ε1": -10, "ε2": 10}, "interband_ε2": {"0.5 eV": 92, "0.75 eV": 39, "1 eV": 26, "1.25 eV": 19, "1.5 eV": 12, "2 eV": 9.4, "3 eV": 2.9, "5 eV": 2.7}, "plasmonic_quality_−ε1/ε2_at_633_nm": 1.0, "colour_CIELAB": {"L*": 87, "a*": -1, "b*": 3, "C*": 3}, "sunlight_absorbed_by_an_opaque_piece_percent": 26, "daylight_through_a_10_nm_film_percent": 44, "width_of_hyperbolic_range_eV": 0.0, "absorption_of_a_small_sphere_in_water_um2_per_um3": {"400 to 700 nm": 40, "700 to 1350 nm": 4.9}, "mean_interband_ε2_from_800_to_2500_nm": 32}, "structure": {"cell": {"a": 4.105, "b": 4.562, "c": 11.386}, "sites": [["Ca", "1a", 0, 0, 0], ["Ca", "1b", 0, 0.5, 0.286], ["Ca", "1c", 0.5, 0, 0.5005], ["Ca", "1d", 0.5, 0.5, 0.7863], ["Ag", "1a", 0, 0, 0.717], ["Ag", "1b", 0, 0.5, 0.5692], ["Ag", "1c", 0.5, 0, 0.2086], ["Zn", "1d", 0.5, 0.5, 0.0759]], "relaxed_in": "r²SCAN", "starting_structure": "a calculated one from the Materials Project"}, "ground_state": {"method": "r²SCAN", "program": "dft", "energy_above_hull_meV_per_atom": 6, "magnetic_order": "none"}, "notes_on_the_results": {"notes": ["The free electrons' plasma energy is 4.25 eV (3.9 along a, 4.9 along b and 3.8 along c). The plasmon is given for light polarised along b, where the crystal conducts best. That polarisation's ε₁ first rises through zero at 4.09 eV, but with an ε₂ of 2.0 that is too damped to count as a plasmon. With such a loss a zero counts only if its width is under a fifth of its energy, and this one's width is 1.70 eV. The lowest zero that is sharp, or has little loss, is the plasmon at 10.05 eV. By axis, the lowest plasmons are: 4.15 eV along a, none under 8 eV (a zero at 4.09 eV is too damped) along b and 4.46 eV along c.", "Up to 8 eV, the mean ε₂ of the transitions between bands has a local peak of 3.7 at 5.9 eV. For light polarised along b, the ε₂ of the transitions between bands is already over 1 at 0.3 eV, the lowest energy that is looked at, so no onset is given. A clear window, in which it stays under 1 just above the plasmon, is looked for only where the plasmon lies under 5 eV.", "At 633 nm, depending on the polarisation, it reflects 66% along a, 70% along b and 71% along c, a contrast of 6 points by the unrounded values.", "Between 0.5 and 5 eV, a small sphere of it in water absorbs with its most prominent peak at 3.34 eV, where its cross-section for each volume is 164 μm² per μm³ and ε is −3.0 + 1.9i for the polarisation that absorbs most. The sphere's plasmon needs ε₁ near −3.5 and a small ε₂.", "From 5.42 eV to 6.21 eV, ε₁ is negative for one polarisation and positive for another, and that is the widest of several such stretches. But to count as hyperbolic it has to be larger in size than ε₂ in both, and no such range is 0.05 eV wide. Within that stretch it comes nearest at 5.94 eV, where ε is 0.84 + 4.0i along a, −0.29 + 2.9i along b and −0.90 + 4.2i along c."]}, "run_times": {"this_property": ["r²SCAN single point with independent-particle optics (8 atoms, 288 k-points, 144-point k-mesh for the optics, 136 bands, k·p interpolation between the k-points): 2.5 min on 4 vCPUs (AMD EPYC)."]}}